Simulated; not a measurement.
{"material": "amorphous SiO₂/largely crystalline HfO₂ with an oxide layer of 75% Be and 25% Ce", "family": "dipole layers between amorphous silica and largely crystalline hafnia", "design": {"dopant": "Be", "codopant": "Ce", "share": 25}, "added_cations_1e14_per_cm2": {"Be": 5.44, "Ce": 1.81}, "method": "Learned potentials made this structure. NEP89 quenched the two films, and PET-MAD relaxed them, and then, with every mass set to 25 u, melted the middle of the stack at 5000 K, held it at 3200 K for 4.5 ps, cooled it to 1400 K in 9 ps and then to 100 K, and relaxed it. r²SCAN at 500 eV (PAW, Γ point, dipole correction) then relaxed it for up to 12 steps, towards 0.12 eV/Å. Atoms tagged 0 stayed where the potentials put them, and those tagged 2 moved as one body. The undoped stacks' and crystalline oxides' values were calculated beforehand in the DFT code, with the same PAW files. A threshold shift is the vacuum step of a blank, which is the same stack with a layer of HfO₂, less this stack's.", "check_against_measurements": "This method missed its check: for six elements, differences between mean shifts were 0.32 V off, where 0.25 was allowed and predicting no change gives 0.44. That supports a large change's direction, and not its size. The other quantities are unchecked. No measured shift was compared for Be. No measured shift was compared for Ce.", "limits": "There is no silicon channel, gate metal or fixed charge, and the layer was put at the interface by hand. The potentials have no explicit long-range electrostatics. PET-MAD's energies favour large dipoles more than r²SCAN's do, so it probably exaggerates differences between layers. The slab's free faces can set its gap. The melt's height is fixed by an assumed volume for each oxide, which the added thickness mostly repeats.", "note": "This is one small glass. Its step scatters from glass to glass by 0.6 to 1.2 V, depending on the layer, so only the mean of many is a prediction. A state's shares are as the DFT code divides it among the atoms, and another division would give other shares.", "zero_of_the_shifts": "The blank only adds HfO₂ to HfO₂, which should shift nothing, yet its vacuum step lies 0.26 ± 0.05 V from that of the stack with no layer, for an unknown cause. So the zero of these shifts is unsure by about that much, and those from the blank were mostly more negative than the measured ones. This layer's mean shift is negative from the blank and positive from the stack with no layer, so the calculation doesn't show which way it moves a threshold.", "threshold_shift_of_all_cells_V": {"mean": -0.1, "standard_error": 0.067, "cells": 124, "mean_from_the_stack_with_no_layer": 0.153}, "r2SCAN": {"vacuum_step_hafnia_less_silica_eV": -1.593, "slab_gap_eV": 1.595, "highest_filled_state_shares": {"O": 0.93, "Si": 0.03, "Hf": 0.0, "Be": 0.03, "Ce": 0.01}, "lowest_empty_state_shares": {"O": 0.03, "Si": 0.0, "Hf": 0.0, "Be": 0.0, "Ce": 0.97}, "threshold_shift_V": 0.022, "largest_force_left_eV_per_angstrom": 0.083, "dopants": {"Be": {"effective_coordination_number": 3.44, "oxygen_bond_angstrom": 1.617, "share_of_its_oxygens_on_Si": 0.38, "share_of_its_oxygens_on_Hf": 0.44}, "Ce": {"effective_coordination_number": 4.59, "oxygen_bond_angstrom": 2.214, "share_of_its_oxygens_on_Si": 0.36, "share_of_its_oxygens_on_Hf": 0.55}}, "Si_O_Si_bridges": 45, "oxygens_on_one_Si": 6, "O_O_bonds": 0}, "structure_from_the_learned_potentials": {"cell_angstrom": [10.5, 10.5, 28.0], "elements": "O Si Si O O Si Si O O Si O O O O O O Si Si O O O O O Si O O O O O Si O O Si Si Si O O O O O Si O Si O O Si O Si O O O O O O Si Si Si O Si O Si O O O O O Si Si Si O O O O O O O Hf O O Hf Hf O Hf O Hf O O Hf O O O Hf O O Hf O Hf O O Hf O O O O Hf O O O Hf Hf O O O Hf O Hf O Hf O O O Hf O Hf O Hf O O O Hf O O Hf O O Hf O Hf O O O Hf O O O O O Be O O Be Be O O O O Be Be Be Ce O Ce", "tags": "011101101001001000001100111100000101100011010011010001100011010011011000122121121211212112122221111211222212211222212111211221121211122122112122111111111111111111", "positions_angstrom": [[3.617, 1.126, 7.36], [0.21, 2.835, 10.999], [7.278, 0.523, 11.666], [7.893, 0.738, 10.18], [2.63, 7.328, 5.533], [7.012, 5.705, 11.511], [3.094, 1.692, 11.415], [6.095, 4.151, 5.77], [7.606, 6.862, 12.476], [1.507, 3.139, 6.156], [9.418, 0.23, 5.987], [1.754, 8.115, 9.956], [2.141, 4.634, 5.917], [0.182, 6.115, 5.979], [6.132, 2.944, 10.13], [10.441, 2.784, 5.823], [6.279, 2.517, 5.96], [1.749, 6.162, 6.309], [7.219, 9.412, 6.838], [8.988, 1.961, 7.91], [3.362, 0.215, 12.108], [9.702, 2.887, 12.21], [2.459, 2.173, 5.259], [8.832, 9.543, 6.939], [6.308, 4.465, 12.29], [5.917, 10.161, 11.716], [0.179, 9.444, 11.719], [4.301, 8.421, 11.033], [9.32, 8.074, 6.543], [2.61, 7.685, 8.628], [4.846, 8.746, 6.3], [6.202, 2.205, 7.559], [6.778, 5.261, 6.76], [9.753, 9.711, 13.065], [9.443, 6.507, 6.915], [10.375, 1.578, 9.998], [8.28, 10.152, 12.567], [1.699, 2.822, 7.751], [9.465, 6.393, 8.546], [7.808, 2.2, 5.508], [0.913, 8.018, 11.34], [5.854, 6.35, 10.615], [3.26, 8.761, 6.076], [0.135, 4.311, 10.146], [5.09, 1.649, 5.244], [9.194, 1.832, 6.285], [3.094, 1.494, 9.801], [4.508, 9.528, 12.228], [9.324, 9.931, 8.438], [8.226, 5.221, 10.558], [3.969, 6.852, 8.942], [2.619, 8.9, 7.554], [6.53, 4.688, 8.26], [1.681, 7.537, 12.66], [5.869, 3.014, 11.723], [3.077, 2.262, 8.387], [6.088, 8.315, 7.206], [6.265, 6.781, 6.716], [9.682, 5.636, 10.004], [10.155, 6.857, 11.098], [3.602, 1.123, 5.729], [4.304, 2.655, 11.956], [8.343, 5.433, 6.416], [1.749, 6.509, 7.916], [10.272, 0.185, 14.228], [9.53, 8.113, 13.597], [5.746, 3.326, 8.637], [9.155, 0.915, 9.162], [5.075, 7.539, 9.92], [5.972, 8.356, 8.839], [3.092, 10.142, 5.226], [4.138, 3.494, 8.487], [1.632, 7.898, 17.234], [0.311, 7.94, 20.75], [0.36, 9.691, 22.705], [9.299, 4.35, 17.03], [1.726, 9.689, 21.23], [9.351, 1.146, 16.725], [4.178, 9.702, 18.891], [6.974, 2.682, 21.249], [0.128, 7.971, 18.603], [5.563, 0.937, 20.76], [7.998, 2.702, 17.518], [4.012, 1.026, 17.075], [9.566, 4.433, 22.341], [1.372, 4.19, 16.995], [8.418, 9.687, 22.771], [0.098, 4.438, 18.684], [7.963, 6.259, 15.321], [8.086, 4.432, 20.962], [2.503, 9.357, 15.244], [6.974, 6.183, 21.248], [3.161, 9.687, 22.765], [8.42, 6.187, 22.77], [1.725, 2.688, 21.228], [6.739, 9.664, 19.025], [5.352, 8.05, 18.505], [3.916, 4.293, 17.053], [9.44, 2.645, 18.922], [6.978, 9.684, 21.244], [9.498, 5.293, 13.318], [9.469, 9.805, 18.75], [5.604, 2.683, 22.721], [5.559, 4.432, 20.762], [1.724, 6.189, 21.23], [2.84, 7.94, 20.946], [9.329, 7.992, 17.047], [8.089, 7.934, 20.957], [9.564, 7.935, 22.34], [5.348, 4.482, 18.609], [4.205, 6.33, 18.471], [5.56, 7.928, 20.762], [8.419, 2.682, 22.774], [9.566, 0.936, 22.339], [5.605, 6.181, 22.721], [2.797, 9.8, 17.293], [0.309, 4.438, 20.749], [5.362, 0.931, 18.648], [7.681, 9.678, 15.279], [4.697, 8.8, 13.704], [0.362, 2.688, 22.706], [2.822, 2.622, 17.548], [3.068, 6.784, 15.349], [4.308, 4.436, 22.343], [5.604, 9.685, 22.712], [2.689, 5.97, 17.178], [1.498, 6.035, 18.998], [2.843, 0.937, 20.944], [9.477, 6.181, 18.855], [4.308, 7.936, 22.343], [4.404, 8.571, 16.664], [6.69, 6.208, 19.064], [0.134, 0.953, 18.58], [2.839, 4.441, 20.946], [0.36, 6.187, 22.707], [8.02, 9.727, 17.302], [0.314, 0.942, 20.749], [4.309, 0.935, 22.341], [6.834, 7.911, 17.085], [1.488, 2.704, 19.112], [8.091, 0.935, 20.954], [8.035, 6.198, 17.4], [3.162, 2.688, 22.757], [3.162, 6.19, 22.762], [10.167, 3.049, 14.879], [6.838, 1.007, 17.236], [4.23, 2.696, 18.988], [0.079, 4.241, 15.923], [6.873, 1.927, 12.37], [6.728, 2.714, 19.131], [10.02, 1.439, 15.195], [9.224, 6.693, 12.608], [1.702, 2.498, 11.639], [6.794, 4.401, 17.206], [1.511, 1.01, 17.102], [1.468, 9.73, 19.036], [3.827, 8.425, 15.157], [9.307, 5.788, 14.744], [9.793, 3.729, 13.456], [1.164, 7.743, 14.806], [0.192, 5.834, 15.469], [7.017, 8.055, 14.464]]}, "structure_after_r2SCAN": {"cell_angstrom": [10.5, 10.5, 28.0], "elements": "O Si Si O O Si Si O O Si O O O O O O Si Si O O O O O Si O O O O O Si O O Si Si Si O O O O O Si O Si O O Si O Si O O O O O O Si Si Si O Si O Si O O O O O Si Si Si O O O O O O O Hf O O Hf Hf O Hf O Hf O O Hf O O O Hf O O Hf O Hf O O Hf O O O O Hf O O O Hf Hf O O O Hf O Hf O Hf O O O Hf O Hf O Hf O O O Hf O O Hf O O Hf O Hf O O O Hf O O O O O Be O O Be Be O O O O Be Be Be Ce O Ce", "tags": "011101101001001000001100111100000101100011010011010001100011010011011000122121121211212112122221111211222212211222212111211221121211122122112122111111111111111111", "positions_angstrom": [[3.617, 1.126, 7.36], [0.25, 2.834, 10.935], [7.304, 0.598, 11.596], [7.955, 0.849, 10.151], [2.63, 7.328, 5.533], [7.042, 5.725, 11.482], [3.122, 1.731, 11.409], [6.095, 4.151, 5.77], [7.661, 6.906, 12.409], [1.507, 3.139, 6.156], [9.418, 0.23, 5.987], [1.754, 8.17, 9.9], [2.141, 4.634, 5.917], [0.182, 6.115, 5.979], [6.131, 2.958, 10.136], [10.441, 2.784, 5.823], [6.279, 2.517, 5.96], [1.749, 6.162, 6.309], [7.219, 9.412, 6.838], [8.988, 1.961, 7.91], [3.416, 0.252, 12.087], [9.699, 2.88, 12.115], [2.459, 2.173, 5.259], [8.832, 9.543, 6.939], [6.343, 4.498, 12.288], [5.946, 10.248, 11.491], [0.155, 9.507, 11.54], [4.306, 8.451, 10.985], [9.32, 8.074, 6.543], [2.61, 7.685, 8.628], [4.846, 8.746, 6.3], [6.202, 2.205, 7.559], [6.778, 5.261, 6.76], [9.794, 9.781, 12.916], [9.443, 6.507, 6.915], [10.47, 1.566, 9.937], [8.29, 10.187, 12.484], [1.699, 2.822, 7.751], [9.465, 6.393, 8.546], [7.808, 2.2, 5.508], [0.902, 8.081, 11.248], [5.869, 6.356, 10.603], [3.26, 8.761, 6.076], [0.176, 4.317, 10.104], [5.09, 1.649, 5.244], [9.194, 1.832, 6.285], [3.113, 1.508, 9.805], [4.594, 9.6, 12.103], [9.324, 9.931, 8.438], [8.256, 5.218, 10.544], [3.969, 6.852, 8.942], [2.619, 8.9, 7.554], [6.53, 4.688, 8.26], [1.731, 7.679, 12.554], [5.88, 3.05, 11.726], [3.077, 2.262, 8.387], [6.088, 8.315, 7.206], [6.265, 6.781, 6.716], [9.71, 5.63, 9.976], [10.189, 6.886, 11.033], [3.602, 1.123, 5.729], [4.313, 2.708, 11.971], [8.343, 5.433, 6.416], [1.749, 6.509, 7.916], [10.453, 0.257, 14.006], [9.621, 8.189, 13.457], [5.746, 3.326, 8.637], [9.212, 0.924, 9.139], [5.079, 7.537, 9.902], [5.972, 8.356, 8.839], [3.092, 10.142, 5.226], [4.138, 3.494, 8.487], [2.049, 8.06, 16.997], [0.77, 8.125, 20.442], [0.819, 9.876, 22.397], [9.719, 4.547, 16.771], [2.185, 9.875, 20.922], [9.758, 1.25, 16.479], [4.624, 9.878, 18.585], [7.434, 2.868, 20.94], [0.548, 8.171, 18.326], [6.023, 1.123, 20.452], [8.434, 2.883, 17.228], [4.444, 1.19, 16.773], [10.026, 4.619, 22.032], [1.793, 4.368, 16.66], [8.878, 9.872, 22.462], [0.555, 4.618, 18.386], [8.279, 6.427, 15.123], [8.545, 4.618, 20.654], [2.81, 9.522, 15.014], [7.434, 6.369, 20.94], [3.621, 9.873, 22.456], [8.88, 6.372, 22.462], [2.185, 2.874, 20.919], [7.179, 9.859, 18.731], [5.771, 8.222, 18.231], [4.352, 4.476, 16.743], [9.886, 2.82, 18.616], [7.437, 9.87, 20.936], [9.619, 5.333, 13.148], [9.91, 9.977, 18.495], [6.064, 2.868, 22.413], [6.018, 4.618, 20.454], [2.184, 6.375, 20.922], [3.3, 8.125, 20.638], [9.79, 8.202, 16.718], [8.548, 8.12, 20.649], [10.024, 8.121, 22.032], [5.776, 4.655, 18.307], [4.653, 6.497, 18.173], [6.02, 8.114, 20.453], [8.878, 2.868, 22.466], [10.026, 1.121, 22.031], [6.065, 6.366, 22.413], [3.229, 9.986, 17.0], [0.768, 4.623, 20.44], [5.797, 1.116, 18.346], [7.962, 9.834, 15.057], [4.941, 8.882, 13.544], [0.821, 2.874, 22.398], [3.264, 2.803, 17.222], [3.34, 6.957, 15.044], [4.767, 4.622, 22.034], [6.063, 9.87, 22.403], [3.129, 6.148, 16.874], [1.964, 6.178, 18.695], [3.302, 1.122, 20.636], [9.936, 6.382, 18.569], [4.767, 8.121, 22.034], [4.792, 8.656, 16.363], [7.129, 6.376, 18.782], [0.578, 1.132, 18.289], [3.298, 4.627, 20.638], [0.82, 6.372, 22.398], [8.457, 9.925, 17.042], [0.773, 1.128, 20.44], [4.768, 1.121, 22.033], [7.271, 8.092, 16.849], [1.943, 2.892, 18.796], [8.551, 1.12, 20.646], [8.461, 6.368, 17.163], [3.622, 2.873, 22.449], [3.621, 6.375, 22.453], [10.464, 3.158, 14.673], [7.262, 1.201, 16.946], [4.667, 2.874, 18.667], [0.472, 4.392, 15.64], [6.873, 1.951, 12.38], [7.174, 2.899, 18.828], [10.335, 1.548, 14.953], [9.281, 6.745, 12.487], [1.723, 2.529, 11.631], [7.222, 4.576, 16.921], [1.934, 1.197, 16.792], [1.919, 9.929, 18.731], [4.062, 8.474, 14.905], [9.596, 5.911, 14.537], [9.92, 3.792, 13.296], [1.335, 7.973, 14.67], [0.51, 5.979, 15.17], [7.19, 8.19, 14.362]]}, "run_times": ["melt and quench of 2 cells with the learned potential PET-MAD, 64 runs (162 atoms): 1,854 to 4,591 s each on 4 vCPUs (AMD EPYC, Intel Xeon).", "r²SCAN relaxation, 128 runs (162 atoms): 320 to 6,192 s each on 16 vCPUs (AMD EPYC, Intel Xeon).", "HSE06 single point, 4 runs (162 atoms): 455 to 1,738 s each on 16 vCPUs (AMD EPYC, Intel Xeon)."]}